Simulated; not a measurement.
{"series": "O going under NiSi₂(111)", "what_changes": "the coverage", "about": "These values are gathered from the members' own records, and the series may have further members that aren't given here. A pair of members is compared in the methods that have both. The methods disagree on it if two put it in opposite orders, each by more than any stated margin, and it's otherwise too close to tell if one is within that margin. Signs are counted likewise. A percentage is null where the mean size is within the margin. Agreement between methods doesn't show that they're right.", "quantities": [{"quantity": "the shallow state's energy over that on the face, in eV"}, {"quantity": "the deep state's energy over that on the face, in eV", "methods_and_checks": ["Plane-wave PAW DFT in VASP 6.6.1, with its usual datasets at 450 eV. rev-vdW-DF2 made the structures, from the proposals of the learned potential PET-MAD. RPBE, BEEF-vdW and r²SCAN+rVV10 are single points on those, with all lengths scaled to each one's own lattice. The face is an ideal one, in a small cell with no other defect, and energies are electronic unless they say otherwise. The shallow zone is the first 2 to 3 Å under the face, and the deep one the next as many. The values are for one atom going under, while any others stay on the face. Our check against measurements, mostly quoted ones, had only lone atoms in pure metals, with no halogen and only two on a lattice site. It added the interstitials' zero-point energies. For the deepest H's energy against the enthalpy of solution in the bulk, in 14 cases (H), rev-vdW-DF2 was off by a mean 0.11 eV (24% of their mean size), and by 21% in the changes between them, which met our mark. The first figure is 42% in RPBE, 52% in BEEF-vdW and 23% in r²SCAN+rVV10. For the face's state against the deepest, beside the enthalpy of segregation, in 15 cases (C, S, Si and H), rev-vdW-DF2 was off by a mean 0.29 eV (23% of their mean size), and by 56% in the changes between them, which missed our mark. The first figure is 25% in RPBE, 25% in BEEF-vdW and 30% in r²SCAN+rVV10. Those on a lattice site were off by 0.70 eV (50%) and 0.75 eV (79%), against measurements that we had marked beforehand as weak. For the barriers against measured ones, most of which are of diffusion in the bulk and were set beside the inner hop's, in 15 cases (C, H, N and O), rev-vdW-DF2 was off by a mean 0.24 eV (18% of their mean size), and by 34% in the changes between them, which missed our mark. The first figure is 17% in RPBE, 19% in BEEF-vdW and 19% in r²SCAN+rVV10."], "members": [{"member": "2.0 on each nm²", "note": "The deep state has a whole plane of the film shifted sideways by 0.3 Å, so its energy may depend on the slab's size.", "rev-vdW-DF2": 1.11, "RPBE": 1.31, "BEEF-vdW": 1.27, "r²SCAN+rVV10": 1.34}, {"member": "5.9 on each nm²", "note": "The layer has rebuilt the face, with one of the film's atoms 1.3 Å off its clean site. The film's sites are counted from that form, and other such forms may be lower. The state on the face isn't the lowest that was found. A structure with one of the film's atoms moved by over 1.5 Å lies 0.98 eV lower, in rev-vdW-DF2 on the structures' mesh, and such structures weren't sought for themselves. The shallow state has a whole plane of the film shifted sideways by 0.4 Å, so its energy may depend on the slab's size. The top before the shallow state is mainly a motion of other atoms than the one that goes in, so its prefactors are rough.", "rev-vdW-DF2": 1.62, "RPBE": 1.78, "BEEF-vdW": 1.78, "r²SCAN+rVV10": 1.98}], "agreement": {"margin": 0.05, "all methods": {"on_each_member's_sign": {"agree": 2, "disagree": 0}, "on_each_pair's_order": {"agree": 1, "disagree": 0}}, "RPBE against rev-vdW-DF2": {"on_each_member's_sign": {"agree": 2, "disagree": 0}, "on_each_pair's_order": {"agree": 1, "disagree": 0}, "mean_difference": 0.18, "mean_absolute_difference_as_percent_of_the_mean_size": 13.2, "mean_absolute_difference_in_changes_between_members_as_percent_of_their_mean_size": 7.8}, "BEEF-vdW against rev-vdW-DF2": {"on_each_member's_sign": {"agree": 2, "disagree": 0}, "on_each_pair's_order": {"agree": 1, "disagree": 0}, "mean_difference": 0.16, "mean_absolute_difference_as_percent_of_the_mean_size": 11.7, "mean_absolute_difference_in_changes_between_members_as_percent_of_their_mean_size": 0.0}, "r²SCAN+rVV10 against rev-vdW-DF2": {"on_each_member's_sign": {"agree": 2, "disagree": 0}, "on_each_pair's_order": {"agree": 1, "disagree": 0}, "mean_difference": 0.295, "mean_absolute_difference_as_percent_of_the_mean_size": 21.6, "mean_absolute_difference_in_changes_between_members_as_percent_of_their_mean_size": 25.5}}}]}